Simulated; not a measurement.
{"formula": "TlIrBr6", "space_group": "C2/m", "property": "Bader charges", "method": {"name": "r²SCAN+rVV10, with Bader's analysis of the density", "program": "our DFT code", "known_error": "In our tests on over 100 crystals, our DFT code's and VASP's mean charges of an element differed by 0.01 e in the median, and by about 0.3 e at most, in perchlorates, where our DFT code's match a calculation with all the electrons."}, "notes": ["A Bader charge is not an oxidation state: in a salt it's usually smaller, and in an alloy it also counts how the atoms share the space.", "Our own script averages the atoms' charges, and gives any maximum of the density on a bond between two like atoms of a non-metal or metalloid to those atoms.", "The values leave out spin–orbit coupling."], "caution": "The crystal's structure or ground state is in some doubt; see the notes after the results.", "structure": {"cell": {"a": 8.193, "b": 9.98, "c": 7.038, "beta": 112.67}, "sites": [["Tl", "2a", 0, 0, 0], ["Ir", "2c", 0, 0, 0.5], ["Br", "4i", 0.2649, 0, 0.4105], ["Br", "8j", 0.1264, 0.1726, 0.7711]], "relaxed_in": "r²SCAN+rVV10", "starting_structure": "a calculated one from the Alexandria database"}, "values": {"mean_charges_e": {"Tl": 1.04, "Ir": 0.73, "Br": -0.29}, "mean_basin_volumes_Å3": {"Tl": 22.4, "Ir": 16.1, "Br": 34.6}}, "ground_state": {"method": "r²SCAN+rVV10", "program": "our DFT code", "energy_above_hull_meV_per_atom": 53, "magnetic_order": "none"}, "notes_on_the_results": {"notes": ["The basins leave out 7% of the cell, where the density is under 0.001 electrons per bohr³.", "The remaining notes are on the crystal's structure and ground state.", "In our tests on compounds of Rh, Ir, Pd, Pt or Au with oxygen or a halogen, so narrow a gap in r²SCAN+rVV10 was typically 45 to 65% narrower than HSE06's, which may itself be too wide."]}, "run_times": {"this_property": ["Our DFT code, r²SCAN+rVV10 single point with Bader charges (8 atoms, 160 k-points): 31 s on 4 vCPUs (Intel Xeon)."]}}